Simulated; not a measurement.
{"formula": "AlN", "space_group": "P6_3mc", "property": "surface energy and band edges", "of": {"face": "(1 1 -2 0)", "termination": "AlN, with AlN at 1.55 Å beneath it as cut"}, "method": {"name": "r²SCAN on a slab, with HSE06 for the band edges that are marked so", "program": "dft", "known_error": "In our tests on ten faces, ionisation energies were on average 0.4 eV off in HSE06 and 0.8 in r²SCAN, and up to 1.1 and 1.7 too low (MgO), and seven faces' affinities 0.3 and 0.4 eV off on average, and up to 0.9 and 1.2; the surface energy is untested."}, "notes": ["The band edges are the crystal's own, and leave out the face's states in the gap.", "The cut breaks 14.9 Al–N (1.89 Å) bonds per nm², for the two new faces together.", "The slab is bare and stoichiometric. A learned potential (PET-OMat) chose its cut and starting positions, from which r²SCAN relaxed it, with its middle held. A reconstruction may have been missed.", "The remaining notes are on the crystal's structure and ground state.", "The gap in r²SCAN is typically 20 to 30% too narrow, by our tests."], "caution": "The crystal's structure or ground state is in some doubt; see the notes after the results.", "values": {"surface_energy_J_per_m2": 2.51, "ionisation_energy_eV": 6.16, "electron_affinity_eV": 1.28, "ionisation_energy_hse06_eV": 6.66, "electron_affinity_hse06_eV": 1.06, "gap_at_face_eV": 3.77, "filled_surface_states_above_valence_top_eV": 0.12, "empty_surface_states_below_conduction_bottom_eV": 0.99, "tensile_surface_stress_averaged_over_directions_N_per_m": -0.9, "outer_atoms_move_out_from_slab_middle_A": {"Al": -0.19, "N": -0.02}}, "measured": ["Measured on AlN (wurtzite, P63mc): electron affinity 1.9 eV (298 K).", "Measured on AlN (P63mc): electron affinity 1.9 eV.", "Measured on AlN (P63mc): ionisation energy 9.5 eV (air-exposed epitaxial film, unchanged after sputter and anneal, synchrotron ARUPS)."], "structure": {"cell": {"a": 3.107, "c": 4.978}, "sites": [["Al", "2b", "1/3", "2/3", 0], ["N", "2b", "1/3", "2/3", 0.3816]], "relaxed_in": "r²SCAN", "starting_structure": "a measured one from the Crystallography Open Database", "slab": {"atoms": 44, "thickness_A": 17.1, "surface_cell": {"a": 4.98, "b": 5.38, "gamma": 90.0}}}, "ground_state": {"method": "r²SCAN", "program": "dft", "energy_above_hull_meV_per_atom": 0, "magnetic_order": "none"}, "notes_on_the_results": {"notes": ["The remaining notes are on the crystal's structure and ground state.", "Only estimates put some other structures of this formula higher, so one may still be lower. They rest partly on a stored DFT result in the DFT code's r²SCAN, and partly on structures that a learned potential relaxed, and DFT didn't."]}, "run_times": {"this_property": ["The learned potential PET-OMat, screening and relaxations of candidate slabs, 4 runs (at most 128 atoms): from 22 s (1 face) to 3.0 min (12 faces) on 16 vCPUs (AMD EPYC), summing to 4.4 min.", "r²SCAN relaxation in a fixed cell, 7 runs (cell with vacuum): from 20 s (24 atoms, 24 k-points, 4 steps) to 4.1 min (40 atoms, 84 k-points, 4 steps) on 16 vCPUs (Intel Xeon), summing to 8.8 min.", "r²SCAN single point, 13 runs: from 1 s (4 atoms, 245 k-points) to 58 s (44 atoms, 20 k-points, cell with vacuum) on 4 vCPUs, summing to 3.9 min.", "r²SCAN single point, 6 runs (cell with vacuum): from 11 s (20 atoms, 324 k-points) to 2.4 min (40 atoms, 180 k-points) on 16 vCPUs, summing to 6.1 min.", "r²SCAN single point with band energies, 2 runs (cell with vacuum): 34 s (32 atoms, 35 k-points, bands at 37 k-points) and 51 s (44 atoms, 20 k-points, bands at 28 k-points) on 16 vCPUs (Intel Xeon).", "r²SCAN single point with band energies, 2 runs (4 atoms, bands at 1 k-point): 2 s (144 k-points) and 2 s (245 k-points) on 4 vCPUs (Intel Xeon).", "HSE06 single point, 4 runs: from 6 s (4 atoms, 144 k-points) to 7.7 min (28 atoms, 28 k-points, cell with vacuum) on 16 vCPUs (Intel Xeon), summing to 10 min.", "Together these used 8.5 vCPU-hours.", "These runs were for 4 cuts of its faces together."]}}